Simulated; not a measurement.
{"formula": "Sr2CaO3", "space_group": "P-3m1", "property": "point defect", "of": {"defect": "O vacancy", "site": ["O", "2d", "1/3", "2/3", 0.8459]}, "method": {"name": "HSE06 supercell at one k-point, with the atoms held where r²SCAN left them after a search in PBEsol, and corrected for its size", "program": "VASP 6.6.1, with our DFT code for the band gap and the permittivities, and pydefect 0.10.1 for the correction", "known_error": "Seven anion vacancies' levels were 0.5 eV from measured ones on average."}, "notes": ["The remaining notes are on the crystal's structure and ground state.", "The gap in r²SCAN is typically 20 to 30% too narrow, by our tests."], "caution": "Some of these results are doubtful; see the notes after them.", "structure": {"cell": {"a": 3.561, "c": 8.746}, "sites": [["Sr", "2d", "1/3", "2/3", 0.327], ["Ca", "1a", 0, 0, 0], ["O", "1b", 0, 0, 0.5], ["O", "2d", "1/3", "2/3", 0.8459]], "relaxed_in": "r²SCAN", "starting_structure": "a calculated one from the Open Quantum Materials Database"}, "values": {"host_band_gap_eV": 4.87, "stable_charges": [2, 1, 0], "further_charges_may_be_stable": true, "transition_levels": [{"charges": "+2/+1", "above_valence_band_eV": 2.25, "below_conduction_band_eV": 2.62}, {"charges": "+1/0", "above_valence_band_eV": 3.85, "below_conduction_band_eV": 1.02}]}, "ground_state": {"method": "r²SCAN", "program": "our DFT code", "energy_above_hull_meV_per_atom": 25, "magnetic_order": "none"}, "notes_on_the_results": {"notes": ["Charges from +2 to 0 were calculated, in a supercell of 54 atoms whose images lie 10.7 Å apart. There, at one mean-value k-point, away from Γ, VASP relaxed six defect structures with PBEsol, and then, with r²SCAN, the best at each charge that the defect held. A relaxation stops, often at its first step in the second functional, once it is predicted to gain under 4 meV more in the first or 8 meV in the second, and that gain is counted. One that runs out of steps may have up to 50 meV left. The size correction (after Kumagai and Oba) uses a static permittivity of 16.2 to 16.4 by axis. Of two sites it is on the one that is lowest at a charge of +2, by 0.14 eV in PBEsol. Its other charges were started only there, and on another site its levels may differ.", "VASP then ran HSE06 on three of the defect's structures and on the perfect cell, with the atoms held. Those are the states that were stable in r²SCAN or might become so, and the hybrid hasn't tested any other charge. The valence-band top is the perfect cell's highest level, moved by r²SCAN's step from its k-point to the true top, and the gap of 4.9 eV is HSE06's by our DFT code.", "As the Fermi level rises through the gap, the defect's charge goes from +2 to +1, then 0. (+2/+1) lies 2.25 eV above the valence-band top and 2.62 eV below the conduction-band bottom. (+1/0) lies 3.85 eV above the valence-band top and 1.02 eV below the conduction-band bottom. No negative state was found to be stable in the gap.", "Counting from the valence-band top, the study from r²SCAN's energies, in the same gap, has (+2/+1) at 2.26 eV; (+1/0) at 3.95 eV.", "At a charge of +2, its 3 nearest Ca (at first 2.46 Å away) move about 0.2 Å outwards, and its 3 nearest Sr (at first 2.55 Å away) move about 0.15 Å outwards. At a charge of +1, with one unpaired electron and 69% of the atoms' spin on three Sr and three Ca, its 3 nearest Ca (at first 2.46 Å away) move about 0.15 Å outwards, and its 3 nearest Sr (at first 2.55 Å away) move about 0.1 Å outwards. At a charge of 0, its 3 nearest Ca (at first 2.46 Å away) move about 0.05 Å outwards, and its 3 nearest Sr (at first 2.55 Å away) move about 0.05 Å outwards.", "No run was made at a negative charge, since the search stops where PBEsol shows no level of the defect's own for more electrons, so such a state isn't ruled out.", "HSE06 often makes so wide a gap too narrow, by a few tenths of an eV or, in the widest, by over 2 eV, so levels may lie further from one edge or both than is given, and one just inside the true gap may be missed."]}, "run_times": {"this_property": ["Our DFT code, r²SCAN single point (6 atoms, 144 k-points): 5 s on 4 vCPUs (AMD EPYC).", "Our DFT code, HSE06 single point with band energies (6 atoms, 81 k-points, bands at 1 k-point): 13 s on 16 vCPUs (AMD EPYC).", "Our DFT code, r²SCAN single point with band energies (6 atoms, 243 k-points, bands at 4 k-points): 5 s on 4 vCPUs (AMD EPYC).", "Our DFT code, r²SCAN DFPT Γ-point phonons, permittivity and Born charges with their ground state (6 atoms, 144 k-points, further k-points of its own for the field's response): 26 s on 4 vCPUs (AMD EPYC).", "pydefect, finite-size charge corrections, 8 runs: 2 to 3 s each on 4 vCPUs (AMD EPYC), summing to 18 s.", "Its runs, timed or not, include those on the perfect crystal, and the semilocal search for the defect's structures."]}}